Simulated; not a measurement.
{"material": "amorphous SiO₂/largely crystalline HfO₂ with an oxide layer of 50% Ba and 50% Li", "family": "dipole layers between amorphous silica and largely crystalline hafnia", "design": {"dopant": "Li", "codopant": "Ba", "share": 50}, "added_cations_1e14_per_cm2": {"Ba": 3.63, "Li": 3.63}, "method": "Learned potentials made this structure. NEP89 quenched the two films, and PET-MAD relaxed them, and then, with every mass set to 25 u, melted the middle of the stack at 5000 K, held it at 3200 K for 4.5 ps, cooled it to 1400 K in 9 ps and then to 100 K, and relaxed it. r²SCAN at 500 eV (PAW, Γ point, dipole correction) then relaxed it for up to 12 steps, towards 0.12 eV/Å. Atoms tagged 0 stayed where the potentials put them, and those tagged 2 moved as one body. The undoped stacks' and crystalline oxides' values were calculated beforehand in the DFT code, with the same PAW files. A threshold shift is the vacuum step of a blank, which is the same stack with a layer of HfO₂, less this stack's.", "check_against_measurements": "This method missed its check: for six elements, differences between mean shifts were 0.32 V off, where 0.25 was allowed and predicting no change gives 0.44. That supports a large change's direction, and not its size. The other quantities are unchecked. No measured shift was compared for Ba. No measured shift was compared for Li.", "limits": "There is no silicon channel, gate metal or fixed charge, and the layer was put at the interface by hand. The potentials have no explicit long-range electrostatics. PET-MAD's energies favour large dipoles more than r²SCAN's do, so it probably exaggerates differences between layers. The slab's free faces can set its gap. The melt's height is fixed by an assumed volume for each oxide, which the added thickness mostly repeats.", "note": "This is one small glass. Its step scatters from glass to glass by 0.6 to 1.2 V, depending on the layer, so only the mean of many is a prediction. A state's shares are as the DFT code divides it among the atoms, and another division would give other shares.", "zero_of_the_shifts": "The blank only adds HfO₂ to HfO₂, which should shift nothing, yet its vacuum step lies 0.26 ± 0.05 V from that of the stack with no layer, for an unknown cause. So the zero of these shifts is unsure by about that much, and those from the blank were mostly more negative than the measured ones.", "threshold_shift_of_all_cells_V": {"mean": -1.158, "standard_error": 0.077, "cells": 126, "mean_from_the_stack_with_no_layer": -0.893}, "r2SCAN": {"vacuum_step_hafnia_less_silica_eV": -1.353, "slab_gap_eV": 3.718, "highest_filled_state_shares": {"Si": 0.0, "O": 0.94, "Hf": 0.04, "Ba": 0.01, "Li": 0.01}, "lowest_empty_state_shares": {"Si": 0.0, "O": 0.4, "Hf": 0.6, "Ba": 0.0, "Li": 0.0}, "threshold_shift_V": -0.952, "largest_force_left_eV_per_angstrom": 0.325, "dopants": {"Ba": {"effective_coordination_number": 6.38, "oxygen_bond_angstrom": 2.748, "share_of_its_oxygens_on_Si": 0.52, "share_of_its_oxygens_on_Hf": 0.67}, "Li": {"effective_coordination_number": 3.23, "oxygen_bond_angstrom": 1.955, "share_of_its_oxygens_on_Si": 0.57, "share_of_its_oxygens_on_Hf": 0.71}}, "Si_O_Si_bridges": 41, "oxygens_on_one_Si": 14, "O_O_bonds": 0}, "structure_from_the_learned_potentials": {"cell_angstrom": [10.5, 10.5, 29.0], "elements": "Si O Si Si Si O O Si O O Si O O O O O Si O Si O O O O Si O Si Si O O O O Si O O O Si Si Si O O O Si Si Si Si O Si O O O O O O Si O O Si O O O O O O O O O Si O O Si O O Hf Hf O O O O Hf O Hf O O O O O O O Hf O O O O Hf Hf O O O Hf Hf O O Hf Hf O O O Hf O O O O O O O Hf Hf O Hf O O O O O O O O Hf O Hf O Hf Hf O O Hf O Hf O Hf O Hf Hf O O O Ba Li Ba O Li O Li Ba Li O O Ba", "tags": "00010100000110000111010101100011010000111011011010101100001101001110101121222121112211121121222212212221221122112221221111221112121121122122111111111111111111", "positions_angstrom": [[4.517, 4.554, 6.414], [3.075, 4.313, 7.108], [4.161, 9.939, 6.431], [10.487, 7.554, 12.121], [8.043, 7.101, 6.497], [3.353, 3.656, 13.963], [4.951, 3.144, 5.758], [3.866, 0.668, 8.912], [1.1, 3.578, 8.774], [8.564, 9.489, 8.863], [5.426, 1.963, 6.775], [2.159, 0.848, 12.054], [8.986, 4.008, 13.133], [9.339, 2.092, 8.502], [1.422, 2.11, 6.667], [8.844, 5.83, 5.9], [1.598, 0.598, 7.248], [8.555, 0.254, 13.778], [3.754, 0.785, 11.99], [9.671, 8.392, 13.236], [9.036, 8.365, 6.559], [4.96, 4.791, 12.06], [6.899, 2.22, 7.34], [2.761, 4.478, 15.255], [2.257, 0.732, 8.726], [6.103, 5.697, 11.353], [9.247, 9.611, 10.387], [7.51, 6.721, 7.994], [4.508, 1.939, 8.129], [8.569, 0.456, 6.606], [5.239, 7.293, 14.759], [5.291, 3.699, 17.079], [5.689, 4.797, 7.521], [6.016, 3.237, 13.95], [2.621, 10.382, 6.212], [6.006, 6.187, 8.293], [9.541, 4.578, 6.616], [8.461, 1.982, 7.121], [6.289, 6.948, 12.364], [5.664, 6.132, 9.868], [0.539, 7.095, 15.468], [9.264, 9.726, 7.395], [4.716, 3.504, 13.015], [6.626, 7.136, 13.958], [1.624, 3.633, 7.221], [8.033, 9.352, 11.474], [9.03, 4.736, 11.716], [5.227, 0.574, 5.96], [7.521, 4.943, 11.182], [0.638, 4.596, 6.357], [1.439, 7.322, 12.893], [5.017, 7.252, 7.572], [5.347, 2.063, 17.178], [8.352, 9.36, 13.081], [9.304, 4.631, 8.25], [4.519, 5.859, 5.423], [5.155, 7.275, 5.946], [0.322, 10.137, 7.44], [10.393, 8.387, 10.718], [10.021, 0.457, 10.685], [6.736, 7.377, 5.562], [9.878, 6.094, 11.803], [4.384, 8.617, 5.525], [4.37, 9.854, 8.071], [2.848, 6.084, 14.948], [9.781, 3.676, 10.709], [1.796, 7.31, 14.496], [8.979, 3.137, 6.099], [7.224, 8.646, 14.03], [10.008, 3.449, 9.134], [4.42, 2.28, 12.064], [2.751, 8.567, 14.917], [3.712, 2.947, 22.057], [2.045, 3.807, 19.281], [8.955, 1.536, 21.571], [3.714, 1.574, 23.531], [1.965, 4.065, 21.754], [2.554, 7.993, 17.642], [0.213, 2.95, 22.052], [8.822, 9.335, 18.567], [5.38, 9.294, 18.981], [9.178, 1.896, 18.055], [5.461, 1.536, 21.571], [3.71, 6.834, 23.502], [0.163, 3.273, 19.969], [7.483, 5.531, 19.289], [6.897, 8.008, 19.893], [1.967, 9.321, 21.743], [5.46, 5.965, 19.569], [8.99, 7.091, 17.264], [7.213, 4.395, 23.575], [0.446, 0.25, 19.439], [3.709, 4.392, 23.577], [0.216, 8.204, 22.023], [5.461, 5.543, 23.14], [8.961, 4.062, 21.76], [1.202, 4.124, 15.581], [3.718, 9.63, 23.561], [8.966, 0.28, 23.148], [8.854, 3.948, 19.106], [5.46, 4.062, 21.765], [0.215, 4.395, 23.57], [7.215, 8.201, 22.027], [5.422, 1.908, 19.362], [0.212, 6.834, 23.495], [5.458, 6.79, 21.549], [6.719, 0.308, 19.078], [9.105, 0.539, 19.556], [5.47, 9.319, 21.746], [1.965, 6.794, 21.544], [1.691, 2.623, 17.782], [3.449, 5.441, 19.794], [7.21, 1.576, 23.532], [0.217, 9.632, 23.561], [0.215, 1.576, 23.522], [8.835, 7.345, 19.272], [3.717, 8.202, 22.024], [7.21, 6.835, 23.503], [7.704, 3.937, 14.727], [7.312, 2.798, 19.956], [1.731, 5.492, 18.027], [0.813, 0.976, 15.616], [8.957, 6.791, 21.545], [7.219, 9.631, 23.566], [4.152, 0.271, 19.319], [3.866, 4.171, 16.414], [0.344, 7.922, 19.847], [1.964, 5.543, 23.133], [9.32, 4.254, 17.052], [7.21, 2.948, 22.058], [5.336, 4.069, 18.652], [4.135, 7.724, 16.403], [8.962, 5.542, 23.136], [10.01, 5.629, 19.093], [5.337, 6.887, 17.804], [5.468, 0.28, 23.15], [1.968, 1.538, 21.569], [0.062, 2.486, 16.575], [8.965, 9.32, 21.744], [1.968, 0.28, 23.147], [5.042, 9.407, 16.925], [2.187, 7.029, 19.378], [0.013, 5.805, 16.995], [3.924, 8.033, 19.93], [7.581, 6.012, 14.587], [3.602, 2.746, 19.987], [7.385, 0.359, 16.099], [2.238, 0.514, 19.957], [10.432, 1.717, 12.961], [4.366, 10.41, 13.187], [1.329, 0.318, 10.472], [6.581, 4.358, 16.406], [7.234, 6.152, 16.817], [3.388, 0.819, 15.447], [4.266, 8.639, 13.485], [8.825, 2.444, 15.331], [4.197, 0.382, 10.443], [0.434, 9.364, 17.105]]}, "structure_after_r2SCAN": {"cell_angstrom": [10.5, 10.5, 29.0], "elements": "Si O Si Si Si O O Si O O Si O O O O O Si O Si O O O O Si O Si Si O O O O Si O O O Si Si Si O O O Si Si Si Si O Si O O O O O O Si O O Si O O O O O O O O O Si O O Si O O Hf Hf O O O O Hf O Hf O O O O O O O Hf O O O O Hf Hf O O O Hf Hf O O Hf Hf O O O Hf O O O O O O O Hf Hf O Hf O O O O O O O O Hf O Hf O Hf Hf O O Hf O Hf O Hf O Hf Hf O O O Ba Li Ba O Li O Li Ba Li O O Ba", "tags": "00010100000110000111010101100011010000111011011010101100001101001110101121222121112211121121222212212221221122112221221111221112121121122122111111111111111111", "positions_angstrom": [[4.517, 4.554, 6.414], [3.075, 4.313, 7.108], [4.161, 9.939, 6.431], [10.414, 7.448, 11.824], [8.043, 7.101, 6.497], [3.31, 3.816, 13.797], [4.951, 3.144, 5.758], [3.866, 0.668, 8.912], [1.1, 3.578, 8.774], [8.564, 9.489, 8.863], [5.426, 1.963, 6.775], [2.222, 1.009, 12.1], [8.999, 4.322, 13.094], [9.339, 2.092, 8.502], [1.422, 2.11, 6.667], [8.844, 5.83, 5.9], [1.598, 0.598, 7.248], [9.184, -0.188, 14.026], [3.819, 1.021, 11.966], [9.308, 7.842, 12.93], [9.036, 8.365, 6.559], [5.012, 5.03, 12.113], [6.899, 2.22, 7.34], [2.61, 4.695, 14.994], [2.257, 0.732, 8.726], [6.131, 5.852, 11.3], [9.301, 9.756, 10.335], [7.51, 6.721, 7.994], [4.508, 1.939, 8.129], [8.569, 0.456, 6.606], [5.008, 7.632, 14.414], [5.068, 3.952, 16.851], [5.689, 4.797, 7.521], [6.005, 3.326, 13.861], [2.621, 10.382, 6.212], [6.006, 6.187, 8.293], [9.541, 4.578, 6.616], [8.461, 1.982, 7.121], [6.34, 7.198, 12.154], [5.595, 6.173, 9.832], [0.393, 7.334, 15.132], [9.264, 9.726, 7.395], [4.723, 3.67, 12.927], [6.458, 7.387, 13.771], [1.624, 3.633, 7.221], [8.175, 9.696, 11.538], [9.041, 4.794, 11.583], [5.227, 0.574, 5.96], [7.531, 5.072, 11.084], [0.638, 4.596, 6.357], [1.362, 7.442, 12.596], [5.017, 7.252, 7.572], [5.081, 2.318, 16.914], [8.496, 9.244, 13.081], [9.304, 4.631, 8.25], [4.519, 5.859, 5.423], [5.155, 7.275, 5.946], [0.322, 10.137, 7.44], [10.347, 8.473, 10.59], [10.178, 0.553, 10.53], [6.736, 7.377, 5.562], [10.08, 5.973, 11.292], [4.384, 8.617, 5.525], [4.37, 9.854, 8.071], [2.705, 6.298, 14.674], [9.666, 3.561, 10.698], [1.673, 7.514, 14.191], [8.979, 3.137, 6.099], [7.127, 8.871, 13.902], [10.008, 3.449, 9.134], [4.43, 2.537, 11.85], [2.572, 8.811, 14.565], [3.445, 3.211, 21.723], [1.778, 4.136, 19.002], [8.689, 1.8, 21.237], [3.448, 1.838, 23.197], [1.698, 4.329, 21.42], [2.299, 8.306, 17.275], [-0.053, 3.214, 21.718], [8.537, 9.608, 18.213], [5.147, 9.591, 18.687], [8.903, 2.251, 17.744], [5.194, 1.8, 21.237], [3.443, 7.098, 23.168], [-0.12, 3.574, 19.643], [7.212, 5.808, 18.926], [6.633, 8.266, 19.556], [1.7, 9.585, 21.409], [5.195, 6.234, 19.254], [8.764, 7.383, 16.893], [6.946, 4.659, 23.241], [0.166, 0.548, 19.028], [3.442, 4.656, 23.243], [-0.051, 8.469, 21.689], [5.194, 5.807, 22.807], [8.694, 4.326, 21.426], [1.05, 4.331, 15.258], [3.452, 9.895, 23.227], [8.699, 0.544, 22.815], [8.556, 4.186, 18.74], [5.194, 4.326, 21.431], [-0.052, 4.659, 23.236], [6.949, 8.465, 21.693], [5.146, 2.176, 19.074], [-0.055, 7.098, 23.161], [5.191, 7.054, 21.215], [6.465, 0.591, 18.816], [8.83, 0.812, 19.202], [5.203, 9.583, 21.412], [1.698, 7.058, 21.211], [1.468, 2.923, 17.521], [3.176, 5.744, 19.466], [6.943, 1.841, 23.198], [-0.05, 9.896, 23.227], [-0.052, 1.84, 23.188], [8.576, 7.609, 18.91], [3.45, 8.466, 21.69], [6.943, 7.099, 23.169], [7.677, 4.151, 14.665], [7.056, 3.071, 19.637], [1.445, 5.806, 17.718], [0.719, 1.294, 15.372], [8.69, 7.055, 21.212], [6.952, 9.896, 23.232], [3.879, 0.553, 18.962], [3.662, 4.479, 16.215], [0.062, 8.148, 19.496], [1.697, 5.807, 22.8], [9.054, 4.528, 16.481], [6.943, 3.212, 21.724], [5.073, 4.313, 18.423], [3.916, 7.969, 16.105], [8.696, 5.806, 22.802], [9.687, 5.846, 18.653], [5.079, 7.053, 17.44], [5.201, 0.544, 22.816], [1.702, 1.802, 21.235], [-0.104, 2.75, 16.299], [8.698, 9.584, 21.41], [1.701, 0.544, 22.813], [4.843, 9.637, 16.647], [1.932, 7.356, 19.017], [-0.245, 6.079, 16.618], [3.693, 8.307, 19.585], [7.288, 6.219, 14.474], [3.312, 3.018, 19.668], [7.06, 0.555, 15.638], [1.954, 0.936, 19.507], [10.36, 1.788, 12.839], [4.524, 10.771, 13.208], [1.464, 0.389, 10.499], [6.419, 4.536, 16.256], [6.963, 6.391, 16.547], [3.199, 1.075, 15.383], [4.1, 8.986, 13.289], [8.659, 2.468, 15.003], [4.191, 0.434, 10.454], [0.051, 9.606, 16.574]]}, "run_times": ["melt and quench of 2 cells with the learned potential PET-MAD, 64 runs (158 atoms): 1,966 to 4,964 s each on 4 vCPUs (AMD EPYC, Intel Xeon).", "r²SCAN relaxation, 126 runs (158 atoms): 101 to 1,729 s each on 16 vCPUs (AMD EPYC, Intel Xeon).", "HSE06 single point, 4 runs (158 atoms): 410 to 620 s each on 16 vCPUs (AMD EPYC)."]}